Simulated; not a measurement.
{"formula": "K2ZnSiTe4", "space_group": "I-42m", "property": "orbital make-up of the electronic states", "method": {"name": "r²SCAN+rVV10, with Löwdin's projections of the states", "program": "our DFT code", "known_error": "In our tests on 61 crystals, our DFT code and VASP agreed within 0.05 eV on a centre and 1 point on a share nine times in ten, but another choice of orbitals often changes a share by 10 to 60% of itself, and typically moves a centre by 0.1 eV, or by 0.3 for an early metal's d and 0.7 for a metal's p."}, "notes": ["Our DFT code projects the states on free atoms' orbitals, made orthogonal by Löwdin's method, and our own script averages over energy, so counts and shares are approximate.", "A shell's centre is the mean energy of the middle 80% of its filled states, over all its element's atoms, and its marks are the means around their 10% and 90% points. Its count includes its share of the bonds, so a formally empty shell has one too.", "In our tests against measurement (in arXiv:1505.05245 and arXiv:2007.11150), r²SCAN put the d states of Zn and Cd 1.6 to 3.2 eV too high.", "Energies are from the valence-band top, and states are counted down to −17 eV. A shell may have gaps between its marks, so its centre is a mean and needn't be a level. Weight in a distant band can pull a mark far out, and the centre too.", "The shares of the highest filled and the lowest empty state are means over any states that are degenerate with them. Those within 0.3 eV can differ, since a flatter band nearby can outweigh that state.", "These states are calculated without spin–orbit coupling, which would split Te 5p.", "The remaining notes are on the crystal's structure and ground state.", "Without spin–orbit coupling, a narrow gap in r²SCAN+rVV10 of a compound of Sb, Te, Hg or Tl can be too wide as well as too narrow.", "With spin–orbit coupling a gap in r²SCAN+rVV10 is usually too narrow, so it needn't be nearer the real one than the gap without."], "caution": "Some of these results are doubtful; see the notes after them.", "values": {"filled_shells": {"K 3p": {"electrons_per_atom": 6.0, "centre_eV": -13.89, "lower_mark_eV": -14.2, "upper_mark_eV": -13.8}, "Zn 3d": {"electrons_per_atom": 10.0, "centre_eV": -6.48, "lower_mark_eV": -6.7, "upper_mark_eV": -6.3}, "Si 3p": {"electrons_per_atom": 2.5, "centre_eV": null, "lower_mark_eV": null, "upper_mark_eV": -2.1}, "Te 5s": {"electrons_per_atom": 1.8, "centre_eV": -10.36, "lower_mark_eV": -11.8, "upper_mark_eV": -6.2}, "Te 5p": {"electrons_per_atom": 4.7, "centre_eV": -1.75, "lower_mark_eV": -4.4, "upper_mark_eV": -0.4}}, "shares_within_0.3_eV_of_the_valence_band_top_percent": {"Te 5p": 95, "Si 3p": 1, "Zn 3d": 1, "the rest": 3}, "shares_within_0.3_eV_of_the_conduction_band_bottom_percent": {"Te 5p": 48, "Si 3p": 1, "the rest": 51}, "shares_of_the_highest_filled_state_percent": {"Te 5p": 95, "Si 3p": 1, "Zn 3d": 1, "the rest": 2}, "shares_of_the_lowest_empty_state_percent": {"Te 5p": 47, "the rest": 53}}, "structure": {"cell": {"a": 8.49, "c": 6.897}, "sites": [["K", "4c", 0, 0.5, 0], ["Zn", "2a", 0, 0, 0], ["Si", "2b", 0, 0, 0.5], ["Te", "8i", 0.1634, 0.1634, 0.2659]], "relaxed_in": "r²SCAN+rVV10", "starting_structure": "a calculated one, made by putting other elements into a structure from the Materials Project or the Crystallography Open Database and relaxing it with the learned potential PET-OMat"}, "ground_state": {"method": "r²SCAN+rVV10", "program": "our DFT code", "energy_above_hull_meV_per_atom": 0, "magnetic_order": "none"}, "notes_on_the_results": {"notes": ["Part of Si 3p lies far down, among the s bands, which pull its lower mark down to −10.6 eV, and can pull its centre too, which comes out at −4.64 eV, so neither is given as a value.", "The highest energy at which K 3p holds most of the states is −13.66 eV, and the next band begins 1.50 eV above that.", "The rest of the states lies in shells that aren't named, such as most elements' outer s, or in no orbital, as between the atoms. At the conduction-band bottom it is so large that the named shells are a poor description. Most metals' empty p shells aren't projected on, so their neighbours' counts and shares take in part of that weight."]}, "run_times": {"this_property": ["Our DFT code, r²SCAN+rVV10 single point with density of states (8 atoms, 5×5×5 k-mesh, 11×11×11 k-mesh for the density of states): 34 s on 16 vCPUs (Intel Xeon)."]}}